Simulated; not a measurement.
{"property": "segregation of a dopant, solute or vacancy to a planar fault", "host": "Au", "host_structure": "fcc", "fault": "coherent twin boundary on (1 1 1)", "guest": "Mg on a site of Au", "series": ["Guests on sites of Au at the coherent twin boundary on (1 1 1) in fcc Au"], "definition": "A segregation energy is that of the cell with the guest at a site, less that with it at the reference, 7.2 Å from the fault's middle. A negative one means that the fault binds the guest.", "method": "r²SCAN in VASP 6.6.1, with plane waves and PAW, in a fixed periodic cell of 168 sites, in which the faults lie 17 Å apart and the guest 10.1 Å from its images. The learned potential PET-MAD, which knows no charge, relaxed 12 starts, with the guest or its neighbours pushed off each site. r²SCAN relaxed every atom, from each ideal site, with no shake to break a start's symmetry. It took the PAW files Au and Mg, and our own optimiser moved the atoms. Any Bader charges are critic2's, on VASP's grid, and any moments are within the PAW spheres. The plane waves had a cutoff of 350 eV, with Gaussian smearing of 0.2 eV, and energies are taken to zero width. It was relaxed on 4×4×1 k-points, and its energy is on 6×6×2. Each final structure was run with and without spin, on the coarser mesh, and the lower state kept. PBEsol and RPBE repeated the main sites as single points on r²SCAN's structures, at 350 and 350 eV. The structures were scaled by 0.989 for PBEsol and 1.017 for RPBE, which brings the pure host to that functional's own volume. There is no spin–orbit coupling, and no vibration or temperature. Neighbours are listed out to 3.56 Å, or to 1.22 times the nearest one's distance if that is more. The clean fault's and the perfect crystal's values are from smaller cells, with their own meshes and cutoffs.", "known_errors": "No segregation energy has been checked directly. The changes that they imply in an intrinsic fault's energy missed their check against four measured alloys of Cu and Ag, with 5 to 10% of solute: all fell, as measured, but the median error was 75% (8 mJ/m²), and the three of Cu fell too far. Wider or longer cells, or denser k-meshes, moved the energies of ten substitutional solutes in nonmagnetic elemental metals by 0.005 eV (5%) on average, and at most by 0.02. Larger cells weren't tried in compounds. A search with three times the starts and no symmetry changed one of 13 cases drawn at random, none of them an interstitial, by over 0.01 eV. That was Ni in TiN, by 0.06, which can leave its site in several directions. A metal's expansion is an estimate, corrected by the finer mesh's stress and a guessed stiffness, and can differ by 0.05 Å from its relaxed structure's. Any checks and tests that are quoted were made in another program, our DFT code, on like cells. On six nonmagnetic solutes in metals, the two programs' segregation energies differed on average by 0.005 eV (6%) in r²SCAN, and 0.006 (9%) in PBEsol and RPBE.", "segregation_energy_on_the_site_nearest_the_fault's_middle_eV": {"r2SCAN": -0.003, "PBEsol": -0.007, "RPBE": -0.006}, "agreement": "Every method is within 0.01 of zero.", "lowest_site_near_the_fault": {"height_ang": -2.39, "segregation_energy_eV": {"r2SCAN": -0.007, "PBEsol": -0.012, "RPBE": -0.007}}, "sites": [{"height_ang": 0.0, "segregation_energy_eV": {"r2SCAN": -0.003, "PBEsol": -0.007, "RPBE": -0.006}, "r2SCAN": {"without_the_guest": {"stacking": "hexagonal", "neighbours_ang": "6 Au at 2.918, 6 Au at 2.928"}, "neighbours_ang": "6 Au at 2.891, 6 Au at 2.898", "move_off_the_site_ang": 0.0, "bader_charge_e": 1.6, "segregation_on_the_coarser_mesh_eV": -0.006}}, {"height_ang": -2.39, "segregation_energy_eV": {"r2SCAN": -0.007, "PBEsol": -0.012, "RPBE": -0.007}, "r2SCAN": {"without_the_guest": {"stacking": "cubic", "neighbours_ang": "9 Au at 2.918, 3 Au at 2.928"}, "neighbours_ang": "6 Au at 2.890, 6 Au at 2.896", "move_off_the_site_ang": 0.01, "bader_charge_e": 1.6, "segregation_on_the_coarser_mesh_eV": -0.008}}, {"height_ang": -4.78, "segregation_energy_eV": {"r2SCAN": -0.005}, "r2SCAN": {"without_the_guest": {"stacking": "cubic", "neighbours_ang": "12 Au at 2.918"}, "neighbours_ang": "12 Au at 2.891", "move_off_the_site_ang": 0.0, "bader_charge_e": 1.6, "segregation_on_the_coarser_mesh_eV": -0.006}}, {"height_ang": -7.16, "role": "the reference", "stands_at_eV": 0.0, "r2SCAN": {"without_the_guest": {"stacking": "cubic", "neighbours_ang": "12 Au at 2.918"}, "neighbours_ang": "12 Au at 2.891", "move_off_the_site_ang": 0.0, "bader_charge_e": 1.6}}], "change_in_the_fault's_energy_for_each_percent_of_those_sites_mJ_per_m2": {"about": "It's an estimate for dilute guests spread at random, with no segregation. One part sums the energies on the 3 atomic planes of Au nearest the fault, and is uncertain by about 0.3, from the reference alone. The other is from the clean fault's energies in our DFT code under biaxial strains of ±2%, as each per cent changes the lattice by −0.016%, taken as alike along all axes.", "r2SCAN": -0.5, "its_parts": {"from_the_sites": -0.4, "from_the_lattice": -0.1}}, "relaxation_volume_at_the_reference_from_the_cell's_pressure_r2SCAN_ang3": -0.8, "clean_fault_r2SCAN": {"energy_mJ_per_m2": 14.7, "expansion_along_the_normal_ang": 0.02, "volume_for_each_site_ang3": 17.6}, "perfect_crystal_r2SCAN": {"space_group": "Fm-3m (225)", "unstrained_cell_to_which_the_indices_refer": {"a_ang": 4.127, "b_ang": 4.127, "c_ang": 4.127, "alpha": 90.0, "beta": 90.0, "gamma": 90.0}, "bulk_modulus_at_fixed_shape_and_sites_GPa": 155}, "structures_r2SCAN": {"about": "The atoms are those nearest the guest, in Å from it, with z along the fault's normal.", "cell_ang": [[8.754, -5.054, 0.0], [0.0, 10.108, 0.0], [0.0, 0.0, 33.417]], "at_a_height_of_0.0_ang": ["Mg 0.000 0.000 0.000", "Au 1.446 2.503 0.000", "Au 2.891 0.001 0.000", "Au -1.445 -2.504 0.000", "Au 1.445 -2.504 0.000", "Au -2.891 0.001 0.000", "Au -1.446 2.503 0.000", "Au 1.446 0.835 -2.369", "Au 1.446 0.835 2.369", "Au 0.000 -1.670 -2.369", "Au 0.000 -1.670 2.369", "Au -1.446 0.835 -2.369", "Au -1.446 0.835 2.369", "Au -2.915 -1.683 -2.391", "Au -2.915 -1.683 2.391", "Au 2.915 -1.683 -2.391", "Au 2.915 -1.683 2.391", "Au 0.000 3.366 -2.391", "Au 0.000 3.366 2.391", "Au -4.377 -2.527 0.000", "Au 0.000 5.054 0.000", "Au 4.377 -2.527 0.000", "Au 1.457 -4.214 -2.393", "Au 1.457 -4.214 2.393", "Au -2.921 3.369 -2.393", "Au -2.921 3.369 2.393", "Au -1.457 -0.841 -4.773", "Au -1.457 -0.841 4.773", "Au 1.457 -0.841 -4.773", "Au 1.457 -0.841 4.773"], "at_the_reference": ["Mg 0.000 0.000 0.000", "Au 1.445 2.503 0.000", "Au 2.890 0.000 0.000", "Au -1.445 -2.503 0.000", "Au 1.445 -2.503 0.000", "Au -2.890 0.000 0.000", "Au -1.445 2.503 0.000", "Au -1.446 -0.835 2.361", "Au 1.446 -0.835 2.361", "Au 0.000 1.670 2.361", "Au 1.446 0.835 -2.362", "Au 0.000 -1.670 -2.362", "Au -1.446 0.835 -2.362", "Au 2.916 1.684 2.383", "Au -2.916 -1.684 -2.383", "Au 0.000 -3.367 2.383", "Au 2.916 -1.684 -2.383", "Au -2.916 1.684 2.383", "Au 0.000 3.367 -2.383", "Au 1.457 0.841 4.764", "Au 0.000 -1.682 4.764", "Au -1.457 0.841 4.764", "Au -4.376 -0.845 2.380", "Au 2.920 3.368 -2.380", "Au -2.920 -3.368 2.380", "Au 4.376 0.845 -2.380", "Au -1.457 -0.841 -4.765", "Au -1.457 -4.212 -2.380", "Au 1.457 -0.841 -4.765", "Au 2.920 -3.368 2.380"]}, "run_times": ["r²SCAN relaxation of the perfect crystal, in VASP (1 atoms): 424 s on 16 vCPUs (AMD EPYC).", "r²SCAN relaxation of a fault, with single points of it and of the perfect crystal, in VASP (14 atoms): 2,223 s on 32 vCPUs (AMD EPYC).", "a search of a guest's sites and forms on the learned potential PET-MAD (168 atoms): 55 s on 16 vCPUs (AMD EPYC).", "r²SCAN runs of the wide cell without a guest, in VASP, 2 runs (168 atoms): 5,789 to 20,557 s each on 32 vCPUs (AMD EPYC).", "r²SCAN relaxation and single point of a guest at one site, in VASP, 4 runs (168 atoms): 9,483 to 13,020 s each on 32 vCPUs (AMD EPYC, Intel Xeon).", "PBEsol search for the perfect crystal's volume, in VASP (1 atoms): 59 s on 16 vCPUs (Intel Xeon).", "PBEsol single points on r²SCAN's structures, in VASP, 3 runs (168 atoms): 5,063 to 6,679 s each on 32 vCPUs (AMD EPYC).", "RPBE search for the perfect crystal's volume, in VASP (1 atoms): 77 s on 16 vCPUs (Intel Xeon).", "RPBE single points on r²SCAN's structures, in VASP, 3 runs (168 atoms): 5,497 to 7,244 s each on 32 vCPUs (AMD EPYC)."]}